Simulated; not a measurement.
{"formula": "MgNiGe", "space_group": "Pnma", "property": "electron–phonon coupling and superconductivity", "method": {"name": "Harmonic phonons and their coupling to the electrons by linear response in r²SCAN, without spin–orbit coupling, and then the isotropic Eliashberg equations, with an assumed μ* of 0.13, the conventional value (arXiv:cond-mat/9604124), which we take at the phonons' root mean square energy", "program": "dft", "known_error": "In our tests on 39 superconductors it gave 0.3 to 5.5 times the measured transition temperature, and typically 1.3 times, on 20 its λ was typically 1.5 times the value inferred from experiment, and a few metals that hardly superconduct, or don't, got transitions of up to 12 K."}, "notes": ["The mesh of phonons stands for a supercell 12 Å wide. The electrons' smearing of 0.4 eV, with which the phonons were calculated, can hide a weak charge-density wave. For the sums over the Fermi surface, the phonons and their coupling were interpolated onto a much denser mesh.", "The anisotropic transition temperature is from equations that let the gap vary over the Fermi surface, and follow the density of states away from the Fermi level.", "A transition temperature of zero means that none was found down to 0.1 K."], "caution": "Some of these results are doubtful; see the notes after them.", "values": {"electron_phonon_coupling_lambda": 0.35, "lambda_by_the_element_that_moves": {"Mg": 0.07, "Ni": 0.14, "Ge": 0.14}, "three_lowest_branches_share_of_lambda_percent": 29, "most_strongly_coupled_share_of_the_zone_that_gives_half_of_lambda_percent": 43, "superconducting_temperature_K": 0.0, "superconducting_temperature_at_other_mu_star_K": {"0.10": 0.24, "0.16": 0}, "superconducting_temperature_anisotropic_K": 0.1, "sommerfeld_coefficient_with_phonon_enhancement_mJ_per_K2_per_mol_of_formula_units": 3.6, "states_of_both_spins_at_fermi_level_per_eV_per_atom": 0.38, "plasma_energy_eV": 4.6, "root_mean_square_fermi_speed_1e6_m_per_s": 0.56, "coupling_weighted_logarithmic_mean_phonon_energy_meV": 15, "coupling_weighted_root_mean_square_phonon_energy_meV": 19, "lambda_times_mean_square_phonon_energy_meV2": 120, "phonon_energy_below_which_half_of_lambda_lies_meV": 14, "highest_phonon_energy_meV": 38}, "structure": {"cell": {"a": 6.45, "b": 4.044, "c": 6.878}, "sites": [["Mg", "4c", 0.0036, 0.25, 0.1886], ["Ni", "4c", 0.3464, 0.25, 0.9444], ["Ge", "4c", 0.2094, 0.25, 0.6175]], "relaxed_in": "r²SCAN", "starting_structure": "a measured one from the Crystallography Open Database"}, "ground_state": {"method": "r²SCAN", "program": "dft", "energy_above_hull_meV_per_atom": 0, "magnetic_order": "none"}, "notes_on_the_results": {"notes": ["With an eighth of the points on the mesh for the Fermi surface, λ comes out within 1%. The full mesh's density of states is within 3% of the converged one. The phonons' own mesh wasn't refined. At q = (0, 0, 0.5), q = (0, 0.5, 0), q = (0, 0.5, 0.5), q = (0.5, 0, 0.5), q = (0.5, 0.5, 0) and q = (0.5, 0.5, 0.5) in the reciprocal axes of the cell that is given, where a distortion would double the primitive cell, the phonons are merely interpolated, so an instability there could be missed."]}, "run_times": {"this_property": ["r²SCAN single point, 2 runs (12 atoms): 7 s (54 k-points) and 21 s (480 k-points) on 4 vCPUs.", "r²SCAN relaxation (12 atoms, 224 k-points, 4 steps): 18 s on 4 vCPUs (Intel Xeon 6975P-C).", "r²SCAN DFPT electron–phonon coupling with its ground state, Boltzmann resistivity and Eliashberg equations (12 atoms, 324 k-points, 12-point q-mesh, 6,144-point fine k- and q-mesh): 30 min on 60 vCPUs (AMD EPYC).", "Together these used 30 vCPU-hours."]}}